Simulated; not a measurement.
{"formula": "NbCoRhGa", "space_group": "F-43m", "property": "orbital make-up of the electronic states", "method": {"name": "r²SCAN, with Löwdin's projections of the states", "program": "our DFT code", "known_error": "In our tests on 61 crystals, our DFT code and VASP agreed within 0.05 eV on a centre and 1 point on a share nine times in ten, but another choice of orbitals often changes a share by 10 to 60% of itself, and typically moves a centre by 0.1 eV, or by 0.3 for an early metal's d and 0.7 for a metal's p."}, "notes": ["Our DFT code projects the states on free atoms' orbitals, made orthogonal by Löwdin's method, and our own script averages over energy, so counts and shares are approximate.", "A shell's centre is the mean energy of the middle 80% of its filled states, over all its element's atoms, and its marks are the means around their 10% and 90% points. Its count includes its share of the bonds, so a formally empty shell has one too.", "Energies are from the Fermi level, and states are counted down to −12 eV, or −17 for Nb 4d, Ga 4s and Ga 4p. A shell may have gaps between its marks, so its centre is a mean and needn't be a level. Weight in a distant band can pull a mark far out, and the centre too.", "Densities of states are of both spins, and are converged to about 5%, except beside narrow peaks and in dips. Those at the Fermi level are averaged over about 0.1 eV, so beside a steep edge they take in its tail.", "The rest of the states lies in shells that aren't named, such as most elements' outer s, or in no orbital, as between the atoms. Most metals' empty p shells aren't projected on, so their neighbours' counts and shares take in part of that weight.", "The remaining notes are on the crystal's structure and ground state.", "r²SCAN puts the magnetic metals Cr, Fe and Co too low in energy beside many of their compounds, so one that has been made can seem unstable, most of all where that element is among its competing phases.", "r²SCAN can give a metal moments that are too large, or that the real one lacks, and can choose the wrong order."], "values": {"filled_shells": {"Nb 4d": {"electrons_per_atom": 4.2, "centre_eV": -3.17, "lower_mark_eV": -6.0, "upper_mark_eV": -0.7}, "Co 3d": {"electrons_per_atom": 7.8, "centre_eV": -2.48, "lower_mark_eV": -4.3, "upper_mark_eV": -1.0}, "Rh 4d": {"electrons_per_atom": 8.2, "centre_eV": -3.49, "lower_mark_eV": -5.2, "upper_mark_eV": -1.6}, "Ga 4s": {"electrons_per_atom": 1.1, "centre_eV": -7.79, "lower_mark_eV": -9.1, "upper_mark_eV": -3.0}, "Ga 4p": {"electrons_per_atom": 2.5, "centre_eV": -3.75, "lower_mark_eV": -6.0, "upper_mark_eV": -1.0}}, "states_at_the_fermi_level_per_eV_per_atom": 0.12, "mean_states_per_eV_per_atom_in_ranges_from_the_fermi_level": {"−1.5 to 0 eV": 0.72, "−0.3 to 0 eV": 0.26, "0 to 0.3 eV": 0.085, "0 to 1.5 eV": 0.74}, "shares_at_the_fermi_level_percent": {"Nb 4d": 48, "Co 3d": 19, "Rh 4d": 19, "Ga 4p": 9, "the rest": 5}, "states_at_the_fermi_level_per_eV_per_atom_of_its_element": {"Nb 4d": 0.24, "Co 3d": 0.094, "Rh 4d": 0.092, "Ga 4s": 0.001, "Ga 4p": 0.043}}, "structure": {"cell": {"a": 6.1}, "sites": [["Nb", "4a", 0, 0, 0], ["Co", "4c", 0.25, 0.25, 0.25], ["Rh", "4d", 0.75, 0.75, 0.75], ["Ga", "4b", 0.5, 0.5, 0.5]], "relaxed_in": "r²SCAN", "starting_structure": "a calculated one from the Open Quantum Materials Database"}, "ground_state": {"method": "r²SCAN", "program": "our DFT code", "energy_above_hull_meV_per_atom": 26, "magnetic_order": "ferromagnetic"}, "notes_on_the_results": {"notes": ["Within 1.5 eV of the Fermi level the density of states, per eV and atom and averaged over about 0.1 eV, is highest (1.65) at +1.25 eV. Within 1.5 eV of the Fermi level it is lowest (0.080) at +0.15 eV."]}, "run_times": {"this_property": ["Our DFT code, r²SCAN single point with density of states (4 atoms, 10×10×10 k-mesh, 19×19×19 k-mesh for the density of states, spin-polarised): 52 s on 4 vCPUs (Intel Xeon)."]}}